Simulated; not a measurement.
{"formula": "ScRuRhSi", "space_group": "F-43m", "property": "phonon-limited electrical resistivity", "method": {"name": "An attempt at harmonic phonons and their coupling to the electrons by linear response in r²SCAN, without spin–orbit coupling, and then at the Boltzmann equation, whose result our own script scales to the converged plasma energy", "program": "dft"}, "notes": ["The DFT code relaxed the crystal again in r²SCAN, where its volume is the same. Linear response gave its harmonic phonons and their coupling to the electrons, on a mesh that stands for a supercell 13 Å wide. The electrons' smearing of 0.4 eV, with which the phonons were calculated, can hide a weak charge-density wave. For the sums over the Fermi surface, the phonons and their coupling were interpolated onto a much denser mesh."], "caution": "Some of these results are doubtful; see the notes after them.", "values": {"resistivity_300K_microohm_cm": null}, "structure": {"cell": {"a": 6.08}, "sites": [["Sc", "4a", 0, 0, 0], ["Ru", "4c", 0.25, 0.25, 0.25], ["Rh", "4d", 0.75, 0.75, 0.75], ["Si", "4b", 0.5, 0.5, 0.5]], "relaxed_in": "r²SCAN", "starting_structure": "a calculated one from the Open Quantum Materials Database"}, "ground_state": {"method": "r²SCAN", "program": "dft", "energy_above_hull_meV_per_atom": 0, "magnetic_order": "none"}, "notes_on_the_results": {"notes": ["No value is given. It is a semimetal or a poor metal, with a plasma energy of 1.4 eV in r²SCAN, whose few carriers depend too much on the functional and the mesh.", "The run's numbers follow all the same. They may be far off.", "By the Boltzmann equation, phonons give a perfect crystal 19.1 μΩ cm at 300 K.", "Carriers, in r²SCAN: a plasma energy of 1.42 eV, 0.11 states per eV per atom at the Fermi level, and a root mean square speed of 0.32 × 10⁶ m/s.", "Scattering: λ = 0.05, and λ_tr = 0.04 with each collision counted by how much it turns the current. Half of λ_tr comes from phonons under 29.1 meV. The lifetime, by Drude's formula, is 127 fs.", "In μΩ cm, the resistivity is 1207 λ_tr over the square of the plasma energy in eV, times 0.89 for how fully 300 K excites the phonons, and times 0.81 for the rest: the current favours the states that scatter least, and the bands change within kT of the Fermi level. With only the temperature and the phonons' excitation changed, as in Ziman's formula, it rises by 0.407% per K at 300 K, and falls to 1.89 μΩ cm at 77 K, where that formula errs high. Half of the resistivity at 77 K comes from phonons under 18.2 meV.", "The mean free path, weighted by the current, is 79.6 nm. A square wire 8 nm wide along an edge of the cubic cell would have 133 μΩ cm, if its walls scatter every electron diffusely. Wires in other directions may differ: in our two tests on cubic metals, they gave up to 7% more in NiAl, and about twice as much in ReO₃.", "By Drude's formula, the resistivity is scaled from the plasma energy on the Fermi surface's mesh to the converged one. The mean free path isn't scaled, and its change with the mesh isn't given. With an eighth of the points on the mesh for the Fermi surface, the resistivity comes out within 1%, and the wire's differs by under 1%. The density of states on the mesh for the Fermi surface is 3% above the converged one, so λ is probably about as much too high. The figure that is given for the states at the Fermi level is the converged one, and not the mesh's. The phonons' own mesh wasn't refined. The phonons were calculated directly at none of the wavevectors that would double the primitive cell, so an instability there could be missed."], "on_the_method": {"known_error": "In our tests it gave 0.35 to 1.6 times the measured resistivities of 37 compounds, and typically 0.85 times. Those runs had passed the checks that this one failed."}}, "run_times": {"this_property": ["r²SCAN single point (4 atoms, 6×6×6 k-mesh): 6 s on 4 vCPUs (Intel Xeon).", "r²SCAN relaxation, 2 runs (4 atoms, 2 steps): 11 s (9×9×9 k-mesh) and 28 s (16×16×16 k-mesh) on 4 vCPUs (Intel Xeon).", "r²SCAN DFPT electron–phonon coupling with its ground state, Boltzmann resistivity and Eliashberg equations (4 atoms, 9×9×9 k-mesh, 3×3×3 q-mesh, 24×24×24 fine k- and q-mesh): 16 min on 16 vCPUs (Intel Xeon).", "Together these used 4.3 vCPU-hours."]}}